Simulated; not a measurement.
{"formula": "MoFeB2", "space_group": "Amm2", "property": "magnetic moments under pressure", "method": {"name": "r²SCAN, from cells of slightly less and more volume with the shape and atoms relaxed, at 0 K", "program": "dft", "known_error": "In our tests of r²SCAN on three strongly magnetic metals, the net moment's fall with pressure was within 12% of the measured one in two of them, but three times too small in YFe₂, and in 29 crystals whose d ln m/d ln V was 1 or more, another meta-GGA found no magnetic order in half, and typically differed by a factor of two in the rest."}, "notes": ["The remaining notes are on the crystal's structure and ground state.", "r²SCAN puts the magnetic metals Cr, Fe and Co too low in energy beside many of their compounds, so one that has been made can seem unstable, most of all where that element is among its competing phases.", "r²SCAN can give a metal moments that are too large, or that the real one lacks, and can choose the wrong order."], "structure": {"cell": {"a": 3.028, "b": 3.093, "c": 8.01}, "sites": [["Mo", "2a", 0, 0, 0], ["Fe", "2b", 0.5, 0, 0.2861], ["B", "2a", 0, 0, 0.7139], ["B", "2b", 0.5, 0, 0.5868]], "relaxed_in": "r²SCAN", "starting_structure": "a calculated one from the Alexandria database"}, "values": {"log_moment_slope_with_log_volume": 1.67, "hydrostatic_bulk_modulus_GPa": 268}, "ground_state": {"method": "r²SCAN", "program": "dft", "energy_above_hull_meV_per_atom": 50, "magnetic_order": "ferromagnetic"}, "notes_on_the_results": {"notes": ["With 2% less and more volume (steps of 0.02 in ln V), and the shape and atoms relaxed, in the same magnetic order, the pressure changes by +5.58 and −5.14 GPa, which is a bulk modulus of 268 GPa. Each 1% of volume changes a by 0.36%, b by 0.42% and c by 0.22%.", "The integral of the spin density's size, which is 0.70 μB per atom, changes by −3.42% when squeezed and by +3.27% when stretched, so d ln m/d ln V is 1.67. The net moment changes by −0.069 and +0.064 μB per formula unit."]}, "run_times": {"this_property": ["r²SCAN relaxation in a fixed cell, 6 runs (4 atoms, 5,400 k-points, spin-polarised): from 14 s (3 steps) to 42 s (4 steps) on 16 vCPUs, summing to 3.0 min."]}}